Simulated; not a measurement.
{"property": "core-level binding energies and their shifts (XPS)", "surface": "bare Al(111)", "species": "EtSH (ethanethiol), adsorbed whole. Its S is bonded to 1 Al of the surface.", "structure_from": "r²SCAN+rVV10 in our DFT code relaxed it, after a search with a learned potential. It's the lowest structure found in which the adsorbate stays whole, and its reactions, which may lead lower, weren't searched for. In that functional it lies at -0.56 eV from the clean slab and the free adsorbate.", "series": ["Core levels after adsorption of ethyl compounds, EtX, on bare Al(111), changing the head group X", "Core levels after adsorption of EtSH on the close-packed faces of bare metals, changing the metal"], "slab": "The slab was cut from the bulk crystal, with 4 atomic layers. The lowest 2 are held at the bulk's places. Here its cell has 64 Al, 2 C, S and 6 H in all, on 1.10 nm², which makes 0.91 of the added species per nm².", "definition": "A binding energy is the energy that takes one electron out of that atom's core shell, with the other electrons relaxed and the nuclei held, as in the main line of an X-ray photoelectron spectrum (XPS). It counts from the Fermi level. For a shift from a gas, the clean face's work function is added. A shift is this line less the other, so that a positive one is a higher binding energy. Its initial-state part is the change in the depth of the shell's Kohn–Sham level without a hole, and its final-state part is the rest, which is negative where the hole is better screened. Satellites, multiplets and vibrations are left out.", "method": "Plane-wave PAW DFT in VASP 6.6.1, in r²SCAN, RPBE and PBEsol, all on that one structure, with a cutoff of 450 eV, real-space projectors, Gaussian smearing of 0.15 eV, a Γ-centred 3×3 mesh, and the Coulomb kernel cut off across the vacuum. The PAW files are Al_GW, C, S_GW and H. Each energy is the difference of two self-consistent total energies, with and without the hole (ΔSCF). The hole is spherical and has no spin, and the rest of the core is frozen. The runs have no spin. The electron goes to the Fermi level. Our own classical correction, for a charge and its mirror image with the calculated dipole, takes out the repulsion of the hole's periodic images. Charges are Bader's, from critic2, and count the hole's own. They're only a rough guide to a shift, since a hole makes its atom's basin swell, and the border between two atoms of one element moves easily. So a species' gain of Bader electrons overstates what the hole draws from the slab, most of all where its atom is bonded to the surface. A bond here is a distance within about 0.4 Å of the sum of two covalent radii.", "scale": "The calculation gives only differences, so each functional is made to match one measured line of each element, which no shift depends on: S 2p3/2 at 170.2 eV in H2S gas (as given by Jolly, 1980); C 1s at 290.84 eV in CH4 gas (as given by Wang and Chong, 2025); Al 2p3/2 at 72.7 eV from the Fermi level in aluminium (as given by Preobrajenski et al., 2021).", "known_errors": "Our lab check was on faces of metals, clean and with atoms or small molecules. r²SCAN missed 19 measured shifts of the substrate's own top atoms by 0.07 eV on average, or 20% of their mean size (RPBE by 0.06 eV and PBEsol by 0.06 eV), and by 0.1 at most, and had the right sign in 15 of the 15 of 0.2 eV or more. It missed 34 binding energies by 0.20 eV on average, or 0.05% (RPBE by 0.26 eV and PBEsol by 0.27 eV), and by 0.7 at most. In a change of those from one species or surface to another it missed by 0.29 eV, or 23% of the changes' mean size. That met our own marks. It had no case like this one, with such a species on this sort of substrate, so these values' errors may be larger. On the molecules by which we chose the PAW files, r²SCAN's shifts differed on average from those of all-electron PySCF, whose whole core relaxes, by 0.29 eV for S (6%; 6 molecules; 0.05 eV in the final-state part alone), 0.05 eV for C (1%; 10 molecules; 0.03 eV in the final-state part alone) and 0.15 eV for Al (6%; 6 molecules; 0.09 eV in the final-state part alone). In tests on Al, Cu or Ru, a line moved by 0.02 eV on average and 0.07 at most with the holes twice as far apart, at the same coverage (6 holes, in PBEsol); by 0.01 eV on average and 0.02 at most with a finer k-mesh (6 holes, in PBEsol); by 0.04 eV on average and 0.14 at most with a cutoff of 600 eV and exact projectors (6 holes, in r²SCAN). At the top of a tall species the holes' distance moved one by 0.11 eV. No thicker slab of a metal was tested. No shift of a surface species from a free molecule was checked against measurements, and such a one also has the error of the face's vacuum level. The lines are for this coverage, and include the field of the species in the other cells. In three PBEsol tests outside metals, a quarter of the coverage moved a line by 0.14 to 0.37 eV, or 14 to 27% of the species' change to the vacuum level. A line also depends on its structure: bonds 0.02 Å shorter moved one molecule's Hf 4f by 0.22 eV.", "substrate": {"about": "Its own lines are of a hole in a supercell of 64 atoms of the bulk crystal, at the slab's calculated lattice. The scales' crystals have lattices of their own, so even a pure metal's line can differ a little from the one that sets its scale.", "binding_energy_eV": {"Al 2p3/2": {"r²SCAN": 72.65, "RPBE": 72.64, "PBEsol": 72.64}}, "clean_face's_work_function_eV": {"r²SCAN": 4.07, "RPBE": 3.97, "PBEsol": 4.1}, "work_function_with_the_species_in_r²SCAN_eV": 3.35}, "lines": [{"line": "S 2p3/2", "atom": "S1", "which_is": "S in EtSH, bonded to H and C, and to Al of the surface", "atoms_like_it_with_itself": 1, "bond_lengths_ang": {"H": [1.35], "C": [1.84], "surface Al": [2.61]}, "height_over_the_clean_face's_outermost_heavy_atom_ang": 2.8, "binding_energy_eV": {"r²SCAN": 163.91, "RPBE": 163.84, "PBEsol": 163.84}, "shifts": [{"from": "free EtSH's S bonded to H and C", "eV": {"r²SCAN": -1.19, "RPBE": -1.35, "PBEsol": -1.28}, "initial-state_part_in_r²SCAN_eV": 1.8, "final-state_part_in_r²SCAN_eV": -2.99}], "in_r²SCAN": {"bader_charge_without_and_with_the_hole_e": [-0.16, -0.24], "species'_gain_of_bader_electrons_with_the_hole": 0.63, "correction_for_the_hole's_images_already_included_eV": -0.01}}, {"line": "C 1s", "atom": "C2", "which_is": "C in EtSH, bonded to 2 H, C and S", "atoms_like_it_with_itself": 1, "bond_lengths_ang": {"H": [1.09, 1.09], "C": [1.52], "S": [1.84]}, "height_over_the_clean_face's_outermost_heavy_atom_ang": 3.6, "binding_energy_eV": {"r²SCAN": 285.9, "RPBE": 285.81, "PBEsol": 285.82}, "shifts": [{"from": "free EtSH's C bonded to 2 H, C and S", "eV": {"r²SCAN": -1.58, "RPBE": -1.7, "PBEsol": -1.66}, "initial-state_part_in_r²SCAN_eV": 1.01, "final-state_part_in_r²SCAN_eV": -2.59}], "in_r²SCAN": {"bader_charge_without_and_with_the_hole_e": [-0.1, -1.05], "species'_gain_of_bader_electrons_with_the_hole": 0.65, "correction_for_the_hole's_images_already_included_eV": -0.04}}, {"line": "C 1s", "atom": "C3", "which_is": "C in EtSH, bonded to 3 H and C", "atoms_like_it_with_itself": 1, "bond_lengths_ang": {"H": [1.09, 1.09, 1.09], "C": [1.52]}, "height_over_the_clean_face's_outermost_heavy_atom_ang": 3.9, "doubt": "With a hole in every cell the work function is under 2 eV, so the species probably draws too many electrons. In one such test, putting the holes twice as far apart cut those by 30%, and the line by 0.11 eV.", "binding_energy_eV": {"r²SCAN": 285.77, "RPBE": 285.72, "PBEsol": 285.67}, "shifts": [{"from": "free EtSH's C bonded to 3 H and C", "eV": {"r²SCAN": -1.07, "RPBE": -1.17, "PBEsol": -1.15}, "initial-state_part_in_r²SCAN_eV": 0.85, "final-state_part_in_r²SCAN_eV": -1.92}], "in_r²SCAN": {"bader_charge_without_and_with_the_hole_e": [0.04, -1.11], "species'_gain_of_bader_electrons_with_the_hole": 0.42, "correction_for_the_hole's_images_already_included_eV": -0.12}}, {"line": "Al 2p3/2", "atom": "Al4", "which_is": "surface Al bonded to 9 Al, and to S of the species", "atoms_like_it_with_itself": 1, "bond_lengths_ang": {"Al": "2.82 to 2.96", "species S": [2.61]}, "height_over_the_clean_face's_outermost_heavy_atom_ang": 0.2, "binding_energy_eV": {"r²SCAN": 72.97, "RPBE": 72.98, "PBEsol": 72.99}, "shifts": [{"from": "the substrate's own line", "eV": {"r²SCAN": 0.32, "RPBE": 0.34, "PBEsol": 0.34}, "initial-state_part_in_r²SCAN_eV": 0.35, "final-state_part_in_r²SCAN_eV": -0.03}], "in_r²SCAN": {"bader_charge_without_and_with_the_hole_e": [0.38, -0.91], "correction_for_the_hole's_images_already_included_eV": 0.0}}], "agreement_of_the_functionals": {"shifts_whose_sign_they_agree_on": 4, "shifts_whose_sign_they_disagree_on": 0, "their_mean_span": "0.10 eV, or 10% of the shifts' mean size"}, "clean_face's_top_atoms'_binding_energies_in_r²SCAN_eV": ["Al bonded to 9 Al, 0.0 Å deep: 72.58", "Al bonded to 12 Al, 2.3 Å deep: 72.63"], "structure": {"about": "In Å, with z along the outward normal. The atoms with lines are numbered, and the rest of the species and the slab's nearest atoms follow.", "cell_ang": [[11.281, 0.0, 0.0], [-5.641, 9.77, 0.0], [0.0, 0.0, 22.0]], "atoms": ["S1 0.00 0.00 0.00", "C2 1.52 0.67 0.79", "C3 1.33 2.14 1.08", "Al4 0.22 0.10 -2.60", "H 2.24 2.55 1.52", "H 1.13 2.71 0.17", "H 0.50 2.31 1.77", "H 2.35 0.49 0.11", "H 1.67 0.09 1.70", "H 0.34 -1.30 0.05", "Al 1.63 2.54 -2.81", "Al -1.20 2.55 -2.77", "Al 3.04 0.08 -2.77", "Al -1.20 -2.36 -2.79", "Al -2.62 0.09 -2.77", "Al 1.64 -2.36 -2.76", "Al 0.23 -1.53 -5.08", "Al -1.18 0.89 -5.08", "Al 1.62 0.89 -5.09"]}, "run_times": ["the ground state of a slab in VASP, in PBEsol and then RPBE and then r²SCAN (73 atoms): 444 s on 16 vCPUs (AMD EPYC).", "a core hole of a slab in VASP, in PBEsol and then RPBE and then r²SCAN, 4 runs (73 atoms): 404 to 773 s each on 16 vCPUs (AMD EPYC, Intel Xeon)."]}